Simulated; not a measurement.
{"formula": "Cs3CrF6", "space_group": "C2/m", "property": "Bader charges", "method": {"name": "r²SCAN+U (U = 1 eV on Cr), with Bader's analysis of the density", "program": "our DFT code", "known_error": "In our tests on over 100 crystals, our DFT code's and VASP's mean charges of an element differed by 0.01 e in the median, and by about 0.3 e at most, in perchlorates, where our DFT code's match a calculation with all the electrons."}, "notes": ["A Bader charge is not an oxidation state: in a salt it's usually smaller, and in an alloy it also counts how the atoms share the space.", "Our own script averages the atoms' charges, and gives any maximum of the density on a bond between two like atoms of a non-metal or metalloid to those atoms.", "The remaining notes are on the crystal's structure and ground state.", "In our tests on five chlorides and bromides, the gap in r²SCAN with a U was up to 1.5 eV too narrow. We have tested no fluoride, whose gap may be several eV too narrow.", "r²SCAN+U can choose the wrong magnetic order, or give one to a crystal that really has none."], "caution": "The crystal's structure or ground state is in some doubt; see the notes after the results.", "structure": {"cell": {"a": 11.384, "b": 6.527, "c": 6.792, "beta": 124.42}, "sites": [["Cs", "2a", 0, 0, 0], ["Cs", "4i", 0.2438, 0, 0.7393], ["Cr", "2d", 0, 0.5, 0.5], ["F", "4i", 0.302, 0, 0.2398], ["F", "8j", 0.0368, 0.2919, 0.3411]], "relaxed_in": "r²SCAN+U (U = 1 eV on Cr)", "starting_structure": "a calculated one from the Open Quantum Materials Database"}, "values": {"mean_charges_e": {"Cs": 0.92, "Cr": 2.05, "F": -0.8}, "mean_basin_volumes_Å3": {"Cs": 35.0, "Cr": 7.5, "F": 16.0}}, "ground_state": {"method": "r²SCAN+U", "program": "our DFT code", "energy_above_hull_meV_per_atom": 0, "magnetic_order": "ferromagnetic", "kind_of_order_is_decided_in_this_method": false}, "notes_on_the_results": {"notes": ["The remaining notes are on the crystal's structure and ground state.", "The crystal's relaxation began in space group P-1 with 10 atoms in the primitive cell, and ended within 0.03 Å of the higher symmetry of space group C2/m.", "The magnetic order is undecided, since the lowest states are too close to rank with confidence.", "The gap depends on the order: in r²SCAN+U and on the same k-points, another state, with opposed spins and no net moment, has a gap that is 0.10 eV wider."]}, "run_times": {"this_property": ["Our DFT code, r²SCAN+U single point with Bader charges (10 atoms, 6×6×6 k-mesh, spin-polarised): 23 s on 16 vCPUs (AMD EPYC)."]}}